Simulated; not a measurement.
{"formula": "Ba8BiSb3At4", "space_group": "R-3m", "property": "relaxed structure and formation energy", "method": {"name": "r²SCAN+rVV10", "program": "dft", "known_error": "On compounds with a large volume per atom in our tests, it missed measured formation enthalpies by 0.06 eV per atom and volumes by 1.7% on average."}, "notes": ["A learned potential took the relaxation's first steps, and DFT finished it. No distortion of lower symmetry was looked for, except any that an order of spins or orbitals brings, so the crystal may be unstable against one.", "The values with spin–orbit coupling rest on a further run, with no atom moved. All the others leave it out. In our tests on four compounds of Pb, formation energies lay 0.12 eV per atom below measured enthalpies on average without the coupling, and 0.03 below with it.", "The hull is built from a list of measured and predicted phases of these elements, in the same method. Most of those were relaxed by a learned potential and then loosely by DFT, which in a few left the potential's cell as it was.", "A label such as Ba1 counts that element's sites, in the structure's order.", "Our list of phases has no other structure of this formula, so none was compared.", "Nearly all the compounds of At from which the hull is built are copies of like elements' compounds, so a missing competing phase is likelier than usual.", "Spin–orbit coupling, left out unless a result names it, is strong in At. In our r²SCAN tests it raised four astatides' formation energies by 0.2 eV per At atom, lowered KAtF₄'s by as much, and narrowed the astatides' gaps by up to 0.9 eV.", "Astatine has no stable isotope, so this crystal is radioactive.", "Its two gaps alone don't show whether spin–orbit coupling has inverted the bands.", "Without spin–orbit coupling, the gap in r²SCAN+rVV10 of a compound of Pb, Bi or Po can be far wider than the real one, as it is in PbTe and Bi₂Te₃.", "With spin–orbit coupling a gap in r²SCAN+rVV10 is usually too narrow, unless the bands are inverted, so it needn't be nearer the real one than the gap without."], "caution": "Some of these results are doubtful; see the notes after them.", "structure": {"cell": {"a": 10.174, "c": 25.07}, "sites": [["Ba", "6c", 0, 0, 0.2623], ["Ba", "18h", 0.1655, 0.8345, 0.5952], ["Bi", "3a", 0, 0, 0], ["Sb", "9e", 0.5, 0, 0], ["At", "3b", 0, 0, 0.5], ["At", "9d", 0.5, 0, 0.5]], "relaxed_in": "r²SCAN+rVV10", "before_relaxation": {"source": "a guess, made by putting other elements into another crystal's structure, with its cell estimated from like compounds, by learned potentials and a fit to DFT's volumes", "space_group": "R-3m", "cell": {"a": 10.294, "c": 25.055}, "sites": [["Ba", "6c", 0, 0, 0.2643], ["Ba", "18h", 0.1657, 0.8343, 0.5967], ["Bi", "3a", 0, 0, 0], ["Sb", "9e", 0.5, 0, 0], ["At", "3b", 0, 0, 0.5], ["At", "9d", 0.5, 0, 0.5]]}}, "values": {"formation_energy_eV_per_atom": -1.554, "energy_above_hull_meV_per_atom": 0, "band_gap_eV": 1.2, "density_g_per_cm3": 5.57, "volume_Å3_per_atom": 46.82, "magnetic_order": "none", "formation_energy_with_spin_orbit_eV_per_atom": -1.498, "band_gap_with_spin_orbit_eV": 0.84, "dimensions_of_bonding": 3, "is_polar": false, "nearest_neighbours_Å": {"Ba–Sb": 3.43, "Ba–Bi": 3.46, "Ba–At": 3.77}, "neighbours": {"Ba1": "3 Sb at 3.44 Å and 3 At at 3.79 Å", "Ba2": "2 Sb at 3.43 Å, 1 Bi at 3.46 Å and 3 At (1 at 3.77 and 2 at 3.79 Å)", "Bi": "6 Ba at 3.46 Å [octahedron, angles 84 to 96°]", "Sb": "6 Ba (4 at 3.43 and 2 at 3.44 Å) [octahedron, angles 84 to 96°]", "At1": "6 Ba at 3.77 Å [AtBa₆ octahedron, angles 84 to 96°]", "At2": "6 Ba at 3.79 Å [AtBa₆ octahedron, angles 84 to 96°]"}, "lowest_mixture_of_other_formulas": [{"formula": "Ba2SbAt", "space_group": "R-3m", "share_of_atoms": 0.625, "formation_energy_eV_per_atom": -1.576, "structure_is_by_analogy": true}, {"formula": "Ba6Bi2SbAt3", "space_group": "C2/m", "share_of_atoms": 0.375, "formation_energy_eV_per_atom": -1.518, "structure_is_by_analogy": true}], "energy_above_that_mixture_meV_per_atom": 0}, "notes_on_the_results": {"notes": ["The formation energy is relative to bcc Ba, rhombohedral Bi, rhombohedral Sb and solid At₂ (a calculated form, as the solid has never been made).", "The relaxed crystal is itself among the listed phases, one built by analogy with a form of Ba₈BiSb₃I₄.", "No moments survive from a start with parallel spins.", "Whether the band gap is direct is left open, since the calculated cell is nearly 4 copies of a smaller one, whose bands it folds together."]}, "run_times": {"relaxation_and_ground_state": ["The learned potential PET-MAD, first guess at the structure, which DFT may not use (16 atoms): 14 s on 4 vCPUs (AMD EPYC).", "r²SCAN+rVV10 single point, 2 runs (16 atoms): 69 s (2×2×2 k-mesh) and 2.0 min (16 k-points, spin-polarised) on 4 vCPUs (Intel Xeon).", "r²SCAN+rVV10 relaxation, 2 runs (16 atoms): 51 s (4×4×4 k-mesh, 2 steps) and 3.8 min (16 k-points, 14 steps) on 16 vCPUs (Intel Xeon).", "r²SCAN+rVV10 single point with band energies (16 atoms, 16 k-points, bands at 13 k-points): 28 s on 16 vCPUs (Intel Xeon).", "r²SCAN+rVV10 single point with band energies (16 atoms, 16 k-points, bands at 3 k-points): 76 s on 4 vCPUs (Intel Xeon).", "r²SCAN+rVV10+SOC single point with band energies, 2 runs (16 atoms, 2×2×2 k-mesh): 2.3 min (bands at 5 k-points) and 19 min (with a search for the band edges over many further k-points) on 16 vCPUs (Intel Xeon).", "Together these used 7.5 vCPU-hours."]}}